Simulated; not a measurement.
{"formula": "SrLa2YCo", "space_group": "P4/mmm", "property": "plasma frequency and Fermi velocity", "method": {"name": "r²SCAN", "program": "The DFT code and BoltzTraP2 26.3.1", "known_error": "In our tests on 28 metals, its plasma frequencies missed the measured ones by 13% in the median and were mostly too high, most of all in the magnets Fe and FeSn, at 1.7 and 2.6 times the measured."}, "notes": ["BoltzTraP2 interpolated the bands from 765 irreducible k-points. The sums over the Fermi surface are at 300 K, without spin–orbit coupling. The plasma frequency is Drude's, unscreened. All electrons are taken to have one mean free path λ, which isn't calculated. Correlations that make electrons heavier are left out.", "The remaining notes are on the crystal's structure and ground state.", "r²SCAN puts the magnetic metals Cr, Fe and Co too low in energy beside many of their compounds, so one that has been made can seem unstable, most of all where that element is among its competing phases."], "values": {"plasma_frequency_eV": 2.81, "rms_fermi_velocity_1e5_m_per_s": 3.54, "resistivity_times_mean_free_path_1e-16_ohm_m2": 22.9, "lowest_plasma_frequency_eV": 2.7, "highest_plasma_frequency_eV": 2.87, "resistivity_times_mean_free_path_along_best_axis_1e-16_ohm_m2": 22.6, "resistivity_times_mean_free_path_along_worst_axis_1e-16_ohm_m2": 23.6}, "structure": {"cell": {"a": 5.471, "c": 5.735}, "sites": [["Sr", "1a", 0, 0, 0], ["La", "2e", 0, 0.5, 0.5], ["Y", "1c", 0.5, 0.5, 0], ["Co", "1d", 0.5, 0.5, 0.5]], "relaxed_in": "r²SCAN", "starting_structure": "a calculated one from the Alexandria database"}, "ground_state": {"method": "r²SCAN", "program": "dft", "energy_above_hull_meV_per_atom": 101, "magnetic_order": "none"}, "notes_on_the_results": {"notes": ["The plasma frequency is 2.87 eV in the ab plane and 2.70 along c, with a root mean square of 2.81. On their own k-mesh, these sums have 0.83 states per eV and atom at the Fermi level.", "The resistivity times λ is 22.6 × 10⁻¹⁶ Ω m² in the ab plane and 23.6 along c, with a harmonic mean of 22.9."]}, "run_times": {"this_property": ["r²SCAN single point with band energies, 2 runs (5 atoms, 250 k-points): 19 s (bands at 58 k-points) and 27 s (bands at 128 k-points) on 4 vCPUs (Intel Xeon).", "r²SCAN single point with band energies, 5 runs (5 atoms, 250 k-points): from 6 s (bands at 320 k-points) to 11 s (bands at 765 k-points) on 16 vCPUs, summing to 42 s.", "BoltzTraP2, band interpolation and Boltzmann transport, 4 runs (5 atoms, 6 bands): from 3 s (58 irreducible k-points) to 7 s (765 irreducible k-points) on 4 vCPUs (AMD EPYC), summing to 16 s.", "Together these used 15 vCPU-minutes."]}}